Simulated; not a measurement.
{"material": "amorphous Sc₀.₇Sn₀.₃O₁.₆₅ on Si", "family": "amorphous insulators on silicon, germanium and other cubic channels", "design": {"channel": "Si", "host": "Sc", "guest": "Sn", "share": 0.3, "nitrogen": 0}, "what": "one periodic stack of partly crystallised Sc₀.₇Sn₀.₃O₁.₆₅ and Si(001), with two interfaces", "formula": "Sc30Sn13O87Si88", "method": "A stack is periodic, with two abrupt interfaces on Si(001), and has no native oxide, interlayer, hydrogen or fixed charge. The insulator has just enough extra anions to take the electrons of the faces' cut bonds. The insulator was melted and quenched between the faces by the learned potential PET-MAD, with every mass set to 25 u, under restraints that keep the channel whole, its back bonds free of anions, the anions apart and the film unpolarised. Then r²SCAN relaxed it for up to about eight steps at one k-point, with the channel's inner planes held, and lined up the two sides by the potentials at their atoms. The insulator's edges are medians over 6 cells of the glass alone, which PET-MAD quenched and r²SCAN relaxed. They are from PBE0 with 1/ε∞ of exact exchange, in one snapshot of PET-MAD's zero-point and 300 K vibrations. The channel's edges are HSE06's at r²SCAN's lattice, with the valence edge raised as spin–orbit coupling raises r²SCAN's. The code is our DFT code, but for the channel's lattice and spin–orbit shift and the glass's ε∞, which are VASP's.", "check_against_measurements": {"summary": "This method failed its check, against internal photoemission from one group on 12 channels and photoemission from seven groups on silicon. Between channels, a change in the insulator's conduction edge over the channel's valence edge was 0.68 eV off (root mean square), where 0.5 was allowed and predicting no change gives 0.70. A change of insulator was 0.69 eV off for electrons, against 0.64, and 0.87 for holes, against 0.92. Without silica, both were about twice as far off as predicting no change. Against internal photoemission, the conduction edges of insulators other than silica lay 0.5 eV too low on silicon, on average, and 0.5 eV too high on germanium. Barriers for holes were 0.7 eV too high on average, and Al₂O₃'s and HfO₂'s on silicon 0.9 to 2.3 eV too high. Nine of the alloy channels weren't compared, SiGe among them. The channel's gap, which the barrier for electrons subtracts, is unchecked, as are the density, the permittivity and the bonds.", "properties": {}}, "caveats": ["The potential feels no long-range field, and it sets where the ions near the interface end up, and so the interface's dipole. Melting eight pairs again in r²SCAN moved their mean barriers by up to 0.7 eV, and the standard errors leave that out.", "A stack has a gap if r²SCAN gives it over 0.3 eV at its one k-point. The others are averaged in, and the mean is unsound if they are the majority.", "By our own rule, a cell is partly crystallised if its cations' strongest Bragg peak is over half a perfect crystal's. Glassy ones have 0.15 to 0.4 of it, and some lie between.", "The hybrid's gaps of these glasses can miss those of real films by about 2 eV either way. Silica's is 9.9 eV against a measured 8.9 (Afanas'ev and Stesmans, 2000)."], "against_photoemission": "This very pair wasn't compared. In the check's Sc₂O₃ on Si, the insulator's conduction edge over the channel's valence edge is 0.33 eV below one group's measured value, and the barrier for holes is 0.51 eV above what follows from that group's gap of the insulator. This design may miss by another amount.", "this_stack": {"electron_barrier_ev": 1.116, "hole_barrier_ev": 2.399, "r2scan_gap_at_one_k_point_ev": 0.515}, "mean_of_all_stacks": {"electron_barrier_ev": null, "hole_barrier_ev": null, "percent_with_a_gap": 30.0}, "partly_crystallised": true, "strongest_bragg_peak_of_the_cations": 0.524, "mean_atom_of_the_channel_faces": {"bonds_to_insulator_anions": 2.125, "bonds_to_insulator_cations": 0.0, "bonds_along_the_face": 0.0, "share_with_under_four_bonds": 0.0}, "largest_force_left_ev_angstrom": 0.091, "quench_ps": 14.1, "structure_from_learned_potential": {"lattice_angstrom": [[10.88, 0.0, 0.0], [0.0, 10.88, 0.0], [0.0, 0.0, 31.287]], "sites_fractional": [["Si", 0.9967, 0.0054, 0.4338], ["Si", 0.2065, 0.2175, 0.4423], ["Si", 0.0375, 0.5336, 0.4407], ["Si", 0.2413, 0.743, 0.4289], ["Si", 0.5129, 0.0322, 0.4359], ["Si", 0.743, 0.2244, 0.4417], ["Si", 0.5265, 0.5403, 0.4323], ["Si", 0.7338, 0.74, 0.4332], ["Si", 0.1239, 0.3753, 0.3955], ["Si", 0.3637, 0.1318, 0.3939], ["Si", 0.1197, 0.8784, 0.3889], ["Si", 0.373, 0.6243, 0.3871], ["Si", 0.6317, 0.3736, 0.3969], ["Si", 0.8728, 0.128, 0.3898], ["Si", 0.6218, 0.886, 0.3926], ["Si", 0.8874, 0.6288, 0.3945], ["Si", 0.0006, 0.2546, 0.3488], ["Si", 0.251, 0.002, 0.348], ["Si", 0.9997, 0.7508, 0.3469], ["Si", 0.2474, 0.4936, 0.348], ["Si", 0.4996, 0.2536, 0.3509], ["Si", 0.7493, 0.0022, 0.3475], ["Si", 0.5017, 0.7548, 0.3477], ["Si", 0.7553, 0.5003, 0.3509], ["Si", 0.125, 0.125, 0.3043], ["Si", 0.375, 0.375, 0.3043], ["Si", 0.125, 0.625, 0.3043], ["Si", 0.375, 0.875, 0.3043], ["Si", 0.625, 0.125, 0.3043], ["Si", 0.875, 0.375, 0.3043], ["Si", 0.625, 0.625, 0.3043], ["Si", 0.875, 0.875, 0.3043], ["Si", 0.0, 0.0, 0.2608], ["Si", 0.25, 0.25, 0.2608], ["Si", 0.0, 0.5, 0.2608], ["Si", 0.25, 0.75, 0.2608], ["Si", 0.5, 0.0, 0.2608], ["Si", 0.75, 0.25, 0.2608], ["Si", 0.5, 0.5, 0.2608], ["Si", 0.75, 0.75, 0.2608], ["Si", 0.125, 0.375, 0.2173], ["Si", 0.375, 0.125, 0.2173], ["Si", 0.125, 0.875, 0.2173], ["Si", 0.375, 0.625, 0.2173], ["Si", 0.625, 0.375, 0.2173], ["Si", 0.875, 0.125, 0.2173], ["Si", 0.625, 0.875, 0.2173], ["Si", 0.875, 0.625, 0.2173], ["Si", 0.0, 0.25, 0.1739], ["Si", 0.25, 0.0, 0.1739], ["Si", 0.0, 0.75, 0.1739], ["Si", 0.25, 0.5, 0.1739], ["Si", 0.5, 0.25, 0.1739], ["Si", 0.75, 0.0, 0.1739], ["Si", 0.5, 0.75, 0.1739], ["Si", 0.75, 0.5, 0.1739], ["Si", 0.125, 0.125, 0.1304], ["Si", 0.375, 0.375, 0.1304], ["Si", 0.125, 0.625, 0.1304], ["Si", 0.375, 0.875, 0.1304], ["Si", 0.625, 0.125, 0.1304], ["Si", 0.875, 0.375, 0.1304], ["Si", 0.625, 0.625, 0.1304], ["Si", 0.875, 0.875, 0.1304], ["Si", 0.0041, 0.0031, 0.0821], ["Si", 0.2545, 0.245, 0.0853], ["Si", 0.0065, 0.4926, 0.0886], ["Si", 0.2521, 0.7493, 0.0859], ["Si", 0.5093, 0.9896, 0.0871], ["Si", 0.7535, 0.2541, 0.0837], ["Si", 0.5023, 0.4979, 0.084], ["Si", 0.7575, 0.748, 0.0864], ["Si", 0.129, 0.3738, 0.0439], ["Si", 0.3896, 0.1147, 0.0446], ["Si", 0.1389, 0.8769, 0.0391], ["Si", 0.371, 0.6203, 0.0408], ["Si", 0.6332, 0.3819, 0.0374], ["Si", 0.8909, 0.1453, 0.0368], ["Si", 0.6503, 0.882, 0.0398], ["Si", 0.8911, 0.6223, 0.046], ["Si", 0.9585, 0.2653, 0.9736], ["Si", 0.296, 0.9742, 0.9962], ["Si", 0.034, 0.7223, 0.0009], ["Si", 0.2295, 0.5084, 0.9957], ["Si", 0.5265, 0.2223, 0.9999], ["Si", 0.7463, 0.0331, 0.9955], ["Si", 0.4675, 0.736, 0.9868], ["Si", 0.7831, 0.5027, 0.9963], ["O", 0.6192, 0.7917, 0.802], ["Sn", 0.2006, 0.1962, 0.5502], ["Sc", 0.6992, 0.4419, 0.5997], ["O", 0.1682, 0.0805, 0.6051], ["Sc", 0.03, 0.4684, 0.5487], ["Sc", 0.2825, 0.7344, 0.8439], ["O", 0.6809, 0.0572, 0.7273], ["O", 0.7316, 0.2594, 0.5958], ["O", 0.6711, 0.8011, 0.7167], ["Sc", 0.0143, 0.9233, 0.791], ["Sn", 0.3165, 0.9901, 0.891], ["O", 0.1914, 0.6851, 0.6966], ["O", 0.8907, 0.2135, 0.93], ["O", 0.2461, 0.2637, 0.4884], ["O", 0.6521, 0.5362, 0.8594], ["O", 0.8898, 0.0574, 0.7731], ["O", 0.6715, 0.0439, 0.8166], ["O", 0.6361, 0.634, 0.4179], ["O", 0.6048, 0.7913, 0.9988], ["Sc", 0.8069, 0.3972, 0.9047], ["Sc", 0.533, 0.69, 0.7551], ["O", 0.2849, 0.4434, 0.9538], ["Sc", 0.8768, 0.6769, 0.598], ["Sc", 0.3424, 0.8989, 0.5192], ["O", 0.104, 0.2628, 0.9645], ["O", 0.3415, 0.2787, 0.576], ["O", 0.7961, 0.2393, 0.4889], ["O", 0.3902, 0.5875, 0.8663], ["Sn", 0.3115, 0.0065, 0.6356], ["O", 0.2052, 0.3679, 0.8242], ["Sn", 0.0244, 0.4726, 0.8249], ["O", 0.3561, 0.5979, 0.7851], ["O", 0.4216, 0.0109, 0.5743], ["O", 0.8445, 0.5075, 0.5678], ["Sc", 0.1886, 0.6382, 0.7582], ["O", 0.1611, 0.8351, 0.6227], ["Sc", 0.396, 0.4491, 0.586], ["O", 0.6672, 0.8066, 0.8867], ["O", 0.3847, 0.9019, 0.8345], ["O", 0.1921, 0.8119, 0.7858], ["Sc", 0.823, 0.8982, 0.5277], ["O", 0.4322, 0.1124, 0.6648], ["O", 0.9802, 0.0582, 0.8529], ["Sn", 0.5355, 0.1353, 0.5362], ["Sc", 0.591, 0.4627, 0.6915], ["O", 0.1291, 0.6157, 0.9783], ["O", 0.7214, 0.2765, 0.8647], ["Sc", 0.7415, 0.9196, 0.7703], ["O", 0.6326, 0.3884, 0.9325], ["O", 0.5127, 0.5604, 0.4824], ["O", 0.9737, 0.2912, 0.8228], ["O", 0.4656, 0.0134, 0.4842], ["O", 0.8652, 0.8222, 0.8042], ["O", 0.8481, 0.5345, 0.8153], ["O", 0.2047, 0.7965, 0.543], ["Sn", 0.3722, 0.4421, 0.8241], ["Sc", 0.5855, 0.201, 0.6449], ["O", 0.8822, 0.3988, 0.9752], ["Sc", 0.0845, 0.9341, 0.5663], ["O", 0.5333, 0.3865, 0.6326], ["O", 0.9292, 0.0398, 0.5521], ["O", 0.4914, 0.0559, 0.891], ["O", 0.0974, 0.1143, 0.4453], ["Sc", 0.5722, 0.9213, 0.8497], ["Sc", 0.1264, 0.1874, 0.8285], ["O", 0.9811, 0.8559, 0.7318], ["O", 0.8883, 0.7193, 0.8861], ["O", 0.7083, 0.7569, 0.5725], ["Sc", 0.2701, 0.264, 0.9347], ["Sn", 0.5981, 0.6648, 0.5288], ["O", 0.0641, 0.5193, 0.765], ["O", 0.419, 0.8238, 0.7307], ["O", 0.4434, 0.063, 0.7521], ["Sc", 0.5777, 0.9001, 0.5919], ["O", 0.9773, 0.476, 0.8907], ["Sc", 0.7657, 0.6997, 0.8391], ["O", 0.9684, 0.7661, 0.9575], ["Sc", 0.7913, 0.671, 0.7023], ["Sc", 0.5732, 0.19, 0.7613], ["O", 0.7246, 0.7505, 0.4854], ["Sc", 0.7792, 0.7717, 0.9351], ["Sn", 0.5221, 0.5176, 0.9053], ["O", 0.5645, 0.514, 0.5627], ["O", 0.949, 0.8023, 0.5592], ["Sn", 0.3008, 0.951, 0.7588], ["O", 0.347, 0.6101, 0.6201], ["O", 0.9144, 0.9357, 0.4682], ["O", 0.9937, 0.4882, 0.486], ["O", 0.6084, 0.2795, 0.7037], ["O", 0.7492, 0.2689, 0.7763], ["O", 0.4766, 0.7889, 0.5438], ["O", 0.4703, 0.5945, 0.7014], ["Sc", 0.3649, 0.7137, 0.6738], ["O", 0.2694, 0.052, 0.9526], ["O", 0.6715, 0.0007, 0.5452], ["Sn", 0.2042, 0.6651, 0.5856], ["O", 0.144, 0.6385, 0.4458], ["O", 0.7297, 0.5505, 0.657], ["O", 0.4859, 0.6541, 0.945], ["O", 0.0338, 0.2823, 0.554], ["O", 0.6749, 0.5525, 0.7473], ["O", 0.1279, 0.6273, 0.8468], ["Sn", 0.8393, 0.1773, 0.7233], ["Sc", 0.6978, 0.435, 0.8021], ["O", 0.7954, 0.9602, 0.9534], ["O", 0.3828, 0.8594, 0.9784], ["O", 0.5113, 0.3595, 0.7924], ["O", 0.6257, 0.1303, 0.4413], ["O", 0.0434, 0.5924, 0.5987], ["O", 0.4384, 0.8629, 0.6435], ["O", 0.1975, 0.0282, 0.5241], ["O", 0.6385, 0.1329, 0.9798], ["O", 0.2212, 0.9529, 0.6948], ["O", 0.2348, 0.1543, 0.8797], ["O", 0.2144, 0.8377, 0.8921], ["Sc", 0.5467, 0.9602, 0.6941], ["O", 0.9152, 0.7406, 0.6593], ["Sn", 0.0767, 0.8234, 0.6806], ["Sc", 0.8573, 0.2018, 0.5505], ["Sc", 0.83, 0.1627, 0.826], ["O", 0.1694, 0.0579, 0.7861], ["O", 0.7569, 0.5882, 0.9547], ["O", 0.3218, 0.8216, 0.4606], ["Sn", 0.9848, 0.032, 0.9192], ["Sc", 0.0409, 0.6478, 0.9051], ["O", 0.4445, 0.2424, 0.957], ["Sc", 0.5648, 0.2304, 0.9014], ["O", 0.4343, 0.3534, 0.8809], ["O", 0.2273, 0.5042, 0.5534], ["O", 0.6363, 0.0122, 0.6397]]}, "structure_after_r2scan": {"lattice_angstrom": [[10.88, 0.0, 0.0], [0.0, 10.88, 0.0], [0.0, 0.0, 31.287]], "sites_fractional": [["Si", 0.9951, 0.0059, 0.4355], ["Si", 0.2032, 0.2191, 0.4435], ["Si", 0.0297, 0.5342, 0.4422], ["Si", 0.2354, 0.7386, 0.4308], ["Si", 0.5087, 0.0315, 0.4369], ["Si", 0.7376, 0.2234, 0.4434], ["Si", 0.521, 0.538, 0.4341], ["Si", 0.7262, 0.7394, 0.4353], ["Si", 0.1193, 0.3763, 0.3966], ["Si", 0.3611, 0.1323, 0.3947], ["Si", 0.1174, 0.8774, 0.3898], ["Si", 0.3695, 0.6228, 0.3877], ["Si", 0.6275, 0.3719, 0.3971], ["Si", 0.869, 0.128, 0.3908], ["Si", 0.6168, 0.885, 0.3932], ["Si", 0.8823, 0.63, 0.3954], ["Si", 0.999, 0.253, 0.3496], ["Si", 0.2491, 0.0009, 0.3489], ["Si", 0.9979, 0.7496, 0.3478], ["Si", 0.2451, 0.492, 0.3486], ["Si", 0.4978, 0.2517, 0.3511], ["Si", 0.7472, 0.0004, 0.3484], ["Si", 0.4995, 0.7526, 0.3483], ["Si", 0.7532, 0.4996, 0.3516], ["Si", 0.125, 0.125, 0.3043], ["Si", 0.375, 0.375, 0.3043], ["Si", 0.125, 0.625, 0.3043], ["Si", 0.375, 0.875, 0.3043], ["Si", 0.625, 0.125, 0.3043], ["Si", 0.875, 0.375, 0.3043], ["Si", 0.625, 0.625, 0.3043], ["Si", 0.875, 0.875, 0.3043], ["Si", 0.0, 0.0, 0.2608], ["Si", 0.25, 0.25, 0.2608], ["Si", 0.0, 0.5, 0.2608], ["Si", 0.25, 0.75, 0.2608], ["Si", 0.5, 0.0, 0.2608], ["Si", 0.75, 0.25, 0.2608], ["Si", 0.5, 0.5, 0.2608], ["Si", 0.75, 0.75, 0.2608], ["Si", 0.125, 0.375, 0.2173], ["Si", 0.375, 0.125, 0.2173], ["Si", 0.125, 0.875, 0.2173], ["Si", 0.375, 0.625, 0.2173], ["Si", 0.625, 0.375, 0.2173], ["Si", 0.875, 0.125, 0.2173], ["Si", 0.625, 0.875, 0.2173], ["Si", 0.875, 0.625, 0.2173], ["Si", 0.0, 0.25, 0.1739], ["Si", 0.25, 0.0, 0.1739], ["Si", 0.0, 0.75, 0.1739], ["Si", 0.25, 0.5, 0.1739], ["Si", 0.5, 0.25, 0.1739], ["Si", 0.75, 0.0, 0.1739], ["Si", 0.5, 0.75, 0.1739], ["Si", 0.75, 0.5, 0.1739], ["Si", 0.125, 0.125, 0.1304], ["Si", 0.375, 0.375, 0.1304], ["Si", 0.125, 0.625, 0.1304], ["Si", 0.375, 0.875, 0.1304], ["Si", 0.625, 0.125, 0.1304], ["Si", 0.875, 0.375, 0.1304], ["Si", 0.625, 0.625, 0.1304], ["Si", 0.875, 0.875, 0.1304], ["Si", 0.0002, 0.0028, 0.0837], ["Si", 0.2551, 0.2451, 0.0859], ["Si", 0.0081, 0.4879, 0.0867], ["Si", 0.2483, 0.7526, 0.0867], ["Si", 0.5087, 0.9878, 0.0879], ["Si", 0.7466, 0.2558, 0.0855], ["Si", 0.5001, 0.5004, 0.0852], ["Si", 0.758, 0.7462, 0.0866], ["Si", 0.1437, 0.3754, 0.0392], ["Si", 0.386, 0.1135, 0.0467], ["Si", 0.1292, 0.8761, 0.04], ["Si", 0.3746, 0.63, 0.0434], ["Si", 0.6241, 0.3822, 0.0386], ["Si", 0.8767, 0.1387, 0.0411], ["Si", 0.6473, 0.88, 0.0415], ["Si", 0.8858, 0.616, 0.0455], ["Si", 0.9475, 0.2606, 0.9834], ["Si", 0.2849, 0.9784, 0.0001], ["Si", 0.0291, 0.7176, 0.0018], ["Si", 0.243, 0.5219, 0.997], ["Si", 0.5201, 0.2207, 0.0022], ["Si", 0.7379, 0.0318, 0.9983], ["Si", 0.4606, 0.7451, 0.9886], ["Si", 0.7722, 0.4951, 0.9969], ["O", 0.584, 0.7969, 0.8071], ["Sn", 0.1879, 0.1986, 0.5511], ["Sc", 0.6827, 0.4412, 0.6028], ["O", 0.1531, 0.0797, 0.6061], ["Sc", 0.0141, 0.4699, 0.5502], ["Sc", 0.2593, 0.7369, 0.8443], ["O", 0.6318, 0.0567, 0.7326], ["O", 0.71, 0.2594, 0.5981], ["O", 0.6504, 0.8014, 0.7204], ["Sc", 0.9824, 0.9279, 0.7929], ["Sn", 0.2884, 0.9841, 0.8973], ["O", 0.1728, 0.681, 0.7006], ["O", 0.9455, 0.1929, 0.9382], ["O", 0.24, 0.2642, 0.4905], ["O", 0.6095, 0.542, 0.8647], ["O", 0.8533, 0.05, 0.771], ["O", 0.6494, 0.0473, 0.824], ["O", 0.6312, 0.6314, 0.4211], ["O", 0.602, 0.7917, 0.9995], ["Sc", 0.7667, 0.4545, 0.8964], ["Sc", 0.5005, 0.6994, 0.758], ["O", 0.299, 0.4532, 0.9544], ["Sc", 0.8611, 0.6804, 0.5991], ["Sc", 0.3289, 0.9003, 0.5194], ["O", 0.0902, 0.3009, 0.9953], ["O", 0.3256, 0.2772, 0.5806], ["O", 0.7887, 0.2433, 0.4908], ["O", 0.3463, 0.5789, 0.871], ["Sn", 0.2946, 0.0011, 0.635], ["O", 0.1747, 0.3713, 0.8271], ["Sn", 0.9967, 0.4708, 0.828], ["O", 0.3198, 0.612, 0.7884], ["O", 0.4081, 0.013, 0.5752], ["O", 0.8299, 0.506, 0.5717], ["Sc", 0.1247, 0.662, 0.7632], ["O", 0.1467, 0.8313, 0.6245], ["Sc", 0.3794, 0.4498, 0.5868], ["O", 0.649, 0.8135, 0.8917], ["O", 0.3681, 0.8894, 0.8493], ["O", 0.18, 0.8309, 0.7916], ["Sc", 0.811, 0.9041, 0.5274], ["O", 0.4104, 0.1005, 0.6702], ["O", 0.9552, 0.0568, 0.8514], ["Sn", 0.5227, 0.1366, 0.5343], ["Sc", 0.5657, 0.4651, 0.6933], ["O", 0.1336, 0.62, 0.981], ["O", 0.7093, 0.2845, 0.8693], ["Sc", 0.7021, 0.9236, 0.7758], ["O", 0.6025, 0.397, 0.9331], ["O", 0.5024, 0.556, 0.4844], ["O", 0.9488, 0.2897, 0.8226], ["O", 0.4547, 0.0126, 0.4847], ["O", 0.8312, 0.8233, 0.8063], ["O", 0.809, 0.5195, 0.8312], ["O", 0.1899, 0.8008, 0.5442], ["Sn", 0.337, 0.4514, 0.8237], ["Sc", 0.5541, 0.2018, 0.6455], ["O", 0.8604, 0.3829, 0.9781], ["Sc", 0.069, 0.9381, 0.5669], ["O", 0.5123, 0.3886, 0.6351], ["O", 0.9134, 0.0446, 0.5541], ["O", 0.4643, 0.0651, 0.897], ["O", 0.0955, 0.1142, 0.4466], ["Sc", 0.5479, 0.9286, 0.8578], ["Sc", 0.0995, 0.1851, 0.829], ["O", 0.9863, 0.8061, 0.7403], ["O", 0.86, 0.7151, 0.8882], ["O", 0.6902, 0.7533, 0.5751], ["Sc", 0.2803, 0.2709, 0.9287], ["Sn", 0.5842, 0.6635, 0.5298], ["O", 0.0111, 0.5276, 0.7681], ["O", 0.3984, 0.841, 0.7317], ["O", 0.3868, 0.0895, 0.7697], ["Sc", 0.5619, 0.8993, 0.5903], ["O", 0.9666, 0.485, 0.8936], ["Sc", 0.7303, 0.7074, 0.8428], ["O", 0.9546, 0.7557, 0.9595], ["Sc", 0.7708, 0.6685, 0.707], ["Sc", 0.528, 0.1954, 0.7626], ["O", 0.7148, 0.7521, 0.4876], ["Sc", 0.7627, 0.7713, 0.9392], ["Sn", 0.474, 0.5133, 0.9111], ["O", 0.5492, 0.5166, 0.5658], ["O", 0.931, 0.8082, 0.5615], ["Sn", 0.2647, 0.9644, 0.7556], ["O", 0.3267, 0.6075, 0.622], ["O", 0.9135, 0.9387, 0.4709], ["O", 0.9811, 0.4906, 0.4874], ["O", 0.5774, 0.2794, 0.7053], ["O", 0.7128, 0.2683, 0.7786], ["O", 0.4613, 0.7872, 0.545], ["O", 0.4502, 0.6006, 0.705], ["Sc", 0.3403, 0.7112, 0.6751], ["O", 0.2467, 0.0557, 0.9571], ["O", 0.6559, 0.0006, 0.5452], ["Sn", 0.1903, 0.6665, 0.585], ["O", 0.1377, 0.6373, 0.449], ["O", 0.7097, 0.5476, 0.6625], ["O", 0.4689, 0.6655, 0.946], ["O", 0.0212, 0.2842, 0.5566], ["O", 0.6526, 0.5572, 0.7525], ["O", 0.0949, 0.64, 0.8413], ["Sn", 0.7914, 0.1766, 0.7235], ["Sc", 0.6624, 0.4358, 0.803], ["O", 0.7881, 0.9593, 0.9564], ["O", 0.3779, 0.8701, 0.9811], ["O", 0.4795, 0.37, 0.7948], ["O", 0.624, 0.1252, 0.4457], ["O", 0.0288, 0.5987, 0.5994], ["O", 0.4204, 0.8573, 0.6431], ["O", 0.1844, 0.0307, 0.5253], ["O", 0.6328, 0.1338, 0.9816], ["O", 0.1897, 0.9542, 0.6946], ["O", 0.206, 0.1472, 0.8821], ["O", 0.1785, 0.8279, 0.8963], ["Sc", 0.5358, 0.9464, 0.6908], ["O", 0.8916, 0.745, 0.6622], ["Sn", 0.0572, 0.814, 0.6815], ["Sc", 0.8433, 0.2065, 0.553], ["Sc", 0.8036, 0.1668, 0.8278], ["O", 0.1232, 0.0636, 0.7825], ["O", 0.7458, 0.5808, 0.9551], ["O", 0.3162, 0.8151, 0.4629], ["Sn", 0.9789, 0.0138, 0.9181], ["Sc", 0.0258, 0.6645, 0.9028], ["O", 0.4343, 0.2407, 0.9601], ["Sc", 0.5555, 0.2331, 0.9032], ["O", 0.4011, 0.342, 0.8836], ["O", 0.2119, 0.5035, 0.5547], ["O", 0.6193, 0.0141, 0.6398]]}, "definitions": "The barrier for holes is the channel's valence edge less the insulator's, and that for electrons is the insulator's conduction edge less the channel's. By our own rule, the glass's valence edge passes over one filled level for every 20 anions, which in oxides usually puts it 0.2 to 0.7 eV under the highest, and with nitrogen can put it further. Its conduction edge passes over up to as many empty levels that are spread over fewer than ten atoms.", "notes_on_the_results": {"why_null": "Most of this design's stacks have no gap, so charge can cross their interfaces and pin the line-up. The mean barriers are left null, as are those of each stack with no gap."}, "run_times": ["r²SCAN and HSE06 on the channel's crystal in our DFT code (8 atoms): 26 s on 16 vCPUs (Intel Xeon).", "melt, quench and vibrations of the glass with PET-MAD, 6 runs (106 atoms): 1,028 to 3,098 s each on 4 vCPUs (AMD EPYC, Intel Xeon).", "r²SCAN relaxation of the glass in our DFT code, 6 runs (106 atoms): 94 to 472 s each on 16 vCPUs (AMD EPYC, Intel Xeon).", "levels of the glass in our DFT code, once with HSE06 and twice with dielectric-dependent PBE0, 6 runs (106 atoms): 275 to 382 s each on 16 vCPUs (AMD EPYC).", "melt and quench of the insulator on the channel with PET-MAD, 10 runs (218 atoms): 755 to 2,742 s each on 16 vCPUs (AMD EPYC, Intel Xeon).", "r²SCAN relaxation of the stack in our DFT code, 10 runs (218 atoms): 132 to 396 s each on 16 vCPUs (AMD EPYC, Intel Xeon)."]}